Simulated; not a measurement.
{"formula": "LiMn2O4", "space_group": "C2/m", "property": "surface energy and band edges", "of": {"face": "(1 1 0)", "terminations": ["Mn, with Li at 0.53 Å beneath it as cut", "Li, with 3 O at 0.64 Å beneath it as cut"]}, "method": {"name": "r²SCAN+U (U = 1.7 eV on Mn) on a slab, with HSE06 for the band edges that are marked so", "program": "dft", "known_error": "Magnets with a gap are untested, and on ten faces of other crystals ionisation energies were on average 0.8 eV too low in r²SCAN and 0.4 eV off in HSE06, and up to 1.7 and 1.1 too low. No slab in those tests had a U."}, "notes": ["The slab was started in the crystal's magnetic order, and no other was tried at the face.", "The band edges are the crystal's own, and leave out the face's states in the gap, which either side may hold.", "The moments are sizes, for each element's outermost atoms, however deep those lie. Each is within a sphere whose radius is about 0.4 of its atom's shortest bond, so a change in that bond at the face changes the value by that alone.", "The cut breaks 10.1 Mn–O (1.90 to 1.94 Å) and 6.7 Li–O (1.97 Å) bonds per nm², for the two new faces together.", "The slab's two sides differ, so its energy and stress are their means, and any pair of numbers is in the order of the terminations.", "The slab is bare and stoichiometric. A learned potential (PET-OMat) chose its cut and starting positions, from which r²SCAN+U relaxed it, with its middle held. A reconstruction may have been missed.", "The remaining notes are on the crystal's structure and ground state.", "In our tests on oxides, the gap in r²SCAN with a U missed measured ones by 0.5 eV on average, and was about as often too wide as too narrow.", "r²SCAN+U can choose the wrong magnetic order, or give one to a crystal that really has none.", "With a U, an order of the d orbitals can distort a crystal far more than it really does."], "caution": "Some of these results are doubtful; see the notes after them.", "structure": {"cell": {"a": 10.359, "b": 5.682, "c": 5.727, "beta": 123.2}, "sites": [["Li", "4i", 0.3878, 0, 0.6369], ["Mn", "2a", 0, 0, 0], ["Mn", "2c", 0, 0, 0.5], ["Mn", "4e", 0.25, 0.25, 0], ["O", "4i", 0.2518, 0, 0.2223], ["O", "4i", 0.2529, 0, 0.7818], ["O", "8j", 0.0271, 0.2264, 0.7763]], "relaxed_in": "r²SCAN+U (U = 1.7 eV on Mn)", "starting_structure": "a measured one from the Crystallography Open Database", "slab": {"atoms": 70, "thickness_A": 23.8, "surface_cell": {"a": 5.73, "b": 5.91, "gamma": 118.7}}}, "values": {"mean_surface_energy_J_per_m2": 1.14, "ionisation_energy_eV": [2.65, 5.8], "electron_affinity_eV": [1.86, 5.01], "ionisation_energy_hse06_eV": [3.32, 6.76], "electron_affinity_hse06_eV": [1.22, 4.66], "empty_surface_states_below_conduction_bottom_eV": 0.19, "mean_tensile_surface_stress_averaged_over_directions_N_per_m": 0.8, "outer_atoms_move_out_from_slab_middle_A": [{"Mn": -0.05}, {"Li": -0.43}], "moment_within_spheres_of_topmost_atoms_μB": [{"Mn": 3.82}, {"Mn": 2.57}], "their_moment_within_spheres_in_the_crystal_μB": [{"Mn": 2.65}, {"Mn": {"least": 2.65, "greatest": 3.35}}]}, "ground_state": {"method": "r²SCAN+U", "program": "dft", "energy_above_hull_meV_per_atom": 3, "magnetic_order": "ferrimagnetic"}, "notes_on_the_results": {"notes": ["In HSE06 the crystal and the slab may have their open shells in different states, so its band edges are less sure.", "In the slab's middle, the orbitals that have a U started from the crystal's own filling. Near its faces they went on from a thinner slab's, which had started from that too. The free atoms were slightly shaken. Some or all of the outer Mn ions ended in another filling than the crystal's. The outer ions' other fillings weren't searched, and one may lie lower.", "Another cut of this face gives 1.07 J/m².", "The remaining notes are on the crystal's structure and ground state.", "The crystal's structure is within 0.1 Å of space group Imma.", "The crystal's relaxation began in space group Fd-3m with 14 atoms in the primitive cell, and didn't keep that symmetry."]}, "run_times": {"this_property": ["The learned potential PET-OMat, first guess at the structure, which DFT may not use (14 atoms): 11 s on 4 vCPUs (AMD EPYC).", "The learned potential PET-OMat, screening and relaxations of candidate slabs, 3 runs (at most 96 atoms): from 1.9 min (1 face) to 8.1 min (12 faces) on 16 vCPUs, summing to 12 min.", "r²SCAN+U single point, 26 runs (spin-polarised): from 10 s (14 atoms, 200 k-points) to 58 min (140 atoms, 16 k-points, cell with vacuum) on 16 vCPUs, summing to 2.1 h.", "r²SCAN+U single point (140 atoms, 49 k-points, spin-polarised, cell with vacuum): 19 min on 32 vCPUs (Intel Xeon).", "r²SCAN+U relaxation in a fixed cell, 14 runs (spin-polarised): from 49 s (14 atoms, 200 k-points, 8 steps) to 43 min (140 atoms, 12 k-points, cell with vacuum, 9 steps) on 16 vCPUs (Intel Xeon), summing to 1.9 h.", "r²SCAN+U single point with band energies, 4 runs (spin-polarised, cell with vacuum): from 6.2 min (70 atoms, 25 k-points, bands at 38 k-points) to 21 min (140 atoms, 15 k-points, bands at 22 k-points) on 16 vCPUs, summing to 43 min.", "r²SCAN+U single point with band energies, 2 runs (14 atoms, bands at 1 k-point, spin-polarised): 13 s (48 k-points) and 20 s (5×5×5 k-mesh) on 4 vCPUs (Intel Xeon).", "HSE06 single point with band energies (14 atoms, 48 k-points, bands at 5 k-points, spin-polarised): 26 s on 16 vCPUs (AMD EPYC).", "HSE06 single point, 2 runs (42 atoms, 9 k-points, spin-polarised, cell with vacuum): 17 to 31 min each on 16 vCPUs (Intel Xeon).", "HSE06 single point, 2 runs (84 atoms, 6 k-points, spin-polarised, cell with vacuum): 85 min to 1.8 h each on 32 vCPUs (Intel Xeon).", "Together these used 206 vCPU-hours.", "These runs were for 6 cuts of its faces together."]}}